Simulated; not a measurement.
{"formula": "CuSn(SO4)2", "space_group": "P-1", "property": "relaxed structure and formation energy", "method": {"name": "r²SCAN+U (U = 3 eV on Cu)", "program": "dft", "known_error": "On oxides, oxysalts and halides of mono- and divalent Cu in our tests, each left out of the fit of its elements' energies, it missed measured formation enthalpies by 0.02 eV per atom on average. Its competing phases and elements may have used any of our builds. Put on one zero, their energies agreed within 0.13 meV per atom in nine of ten, but about one magnetic run in fifty ended in another state."}, "notes": ["A learned potential took the relaxation's first steps, and DFT finished it. No distortion of lower symmetry was looked for, except any that an order of spins or orbitals brings, so the crystal may be unstable against one.", "The values with spin–orbit coupling rest on a further run, with no atom moved and the spins started along c. All the others leave it out.", "The hull is built from a list of measured and predicted phases of these elements, in the same method. Most of those were relaxed by a learned potential and then loosely by DFT, which in a few left the potential's cell as it was.", "The energies of the metals with a U, and of O₂, F₂ and Cl₂, each have a shift that is fitted to measured formation enthalpies.", "A label such as O1 counts that element's sites, in the structure's order.", "Our list of phases has no other structure of this formula, so none was compared.", "Its gap is called direct or indirect in the zone of the magnetic cell, which is twice as large as the crystal's primitive cell and folds its bands.", "In our tests on ten oxides and oxychlorides of divalent Cu, the gap in r²SCAN with a U missed measured ones by 0.4 eV on average, and was from 1.0 too narrow to 0.4 too wide.", "r²SCAN+U can choose the wrong magnetic order, or give one to a crystal that really has none.", "With a U, an order of the d orbitals can distort a crystal far more than it really does."], "caution": "Some of these results are doubtful; see the notes after them.", "values": {"formation_energy_eV_per_atom": -1.392, "energy_above_hull_meV_per_atom": 81, "band_gap_eV": 2.25, "gap_is_direct": false, "least_direct_gap_eV": 2.3, "density_g_per_cm3": 4.37, "volume_Å3_per_atom": 11.85, "magnetic_order": "antiferromagnetic", "kind_of_order_is_decided_in_this_method": true, "net_moment_μB_per_formula_unit": 0.0, "formation_energy_with_spin_orbit_eV_per_atom": -1.388, "band_gap_with_spin_orbit_eV": 2.25, "dimensions_of_bonding": 3, "is_polar": false, "nearest_neighbours_Å": {"S–O": 1.47, "Cu–O": 1.98, "Sn–O": 2.72}, "neighbours": {"Cu": "6 O (2 at 1.98, 2 at 1.99 and 2 at 2.34 Å) [CuO₆ octahedron, uneven bonds, angles 86 to 94°]", "Sn": "12 O at 2.72 to 3.03 Å [distorted SnO₁₂ cuboctahedron]", "S": "4 O (1 at 1.47 and 3 at 1.49 Å)", "O1 and O4": "1 S at 1.49 Å, 1 Cu at 1.98 to 1.99 Å (S–O–Cu 129 to 132°) and 1 Sn at 2.91 to 3.03 Å", "O2": "1 S at 1.49 Å and 3 Sn (1 at 2.75 and 2 at 2.81 Å)", "O3": "1 S at 1.47 Å, 1 Cu at 2.34 Å (S–O–Cu 128°) and 1 Sn at 2.72 Å"}, "shortest_distances_of_other_pairs_Å": {"Sn–S": 3.22}, "lowest_mixture_of_other_formulas": [{"formula": "Sn(SO4)2", "space_group": "Pbca", "share_of_atoms": 0.458, "formation_energy_eV_per_atom": -1.557, "structure_is_from": "the Materials Project"}, {"formula": "CuSO4", "space_group": "Pnma", "share_of_atoms": 0.375, "formation_energy_eV_per_atom": -1.33, "structure_is_from": "the Materials Project"}, {"formula": "SnO2", "space_group": "P4_2/mnm", "share_of_atoms": 0.125, "formation_energy_eV_per_atom": -1.968, "structure_is_from": "the Materials Project"}, {"formula": "CuS", "space_group": "P6_3/mmc", "share_of_atoms": 0.042, "formation_energy_eV_per_atom": -0.342, "structure_is_from": "the Materials Project"}], "energy_above_that_mixture_meV_per_atom": 81}, "structure": {"cell": {"a": 4.696, "b": 4.789, "c": 7.601, "alpha": 75.73, "beta": 72.37, "gamma": 61.59}, "sites": [["Cu", "1a", 0, 0, 0], ["Sn", "1h", 0.5, 0.5, 0.5], ["S", "2i", 0.2736, 0.2411, 0.2388], ["O", "2i", 0.0019, 0.2545, 0.1705], ["O", "2i", 0.1933, 0.1714, 0.4456], ["O", "2i", 0.291, 0.5495, 0.1916], ["O", "2i", 0.4044, 0.0243, 0.8317]], "relaxed_in": "r²SCAN+U (U = 3 eV on Cu)", "before_relaxation": {"source": "a calculated one from the Alexandria database", "space_group": "R-3", "cell": {"a": 4.828, "c": 21.753}, "sites": [["Cu", "3a", 0, 0, 0], ["Sn", "3b", 0, 0, 0.5], ["S", "6c", 0, 0, 0.254], ["O", "6c", 0, 0, 0.1847], ["O", "18f", 0.0073, 0.2979, 0.7254]]}}, "notes_on_the_results": {"notes": ["The lowest orders that were compared lie within 1 meV per magnetic atom of each other, so in this method the crystal would order only below about 10 K, if at all, unless other pairs of spins couple more strongly.", "The crystal's relaxation began in space group R-3 with 12 atoms in the primitive cell, and didn't keep that symmetry.", "Through its 6 O, Cu shares corners with 6 Sn and 6 S. Through its 12 O, Sn shares edges with 6 Sn and 6 S, and corners with 6 Cu. Through its 4 O, S shares edges with 3 Sn, and corners with 3 Cu.", "The formation energy is relative to Cu's fitted energy, grey Sn, orthorhombic S₈ and O₂'s fitted energy.", "Occupations of the d shells' natural orbitals, out of 1 for each spin, with U = 3 eV on Cu: Cu, majority 1.00 × 2, 0.99 × 3 and minority 1.00 × 2, 0.99 × 2, 0.25.", "The electrons with a U may settle in several states, and this is the lowest that a search found in this cell. The orbitals with a U have less symmetry than the starting structure, and the atoms were free to follow."]}, "run_times": {"relaxation_and_ground_state": ["The learned potential PET-MAD, first guess at the structure, which DFT may not use (12 atoms): 13 s on 4 vCPUs (Intel Xeon).", "r²SCAN+U single point (12 atoms, 81 k-points, spin-polarised): 18 s on 4 vCPUs (AMD EPYC).", "r²SCAN+U search for the lowest filling of the orbitals, 3 runs (spin-polarised, light settings): from 11 s (12 atoms, 18 k-points) to 52 s (12 atoms, 25 k-points) on 4 vCPUs (AMD EPYC), summing to 86 s.", "r²SCAN+U single point, 13 runs (12 atoms): from 8 s (75 k-points, light settings) to 23 s (81 k-points, spin-polarised) on 4 vCPUs (AMD EPYC), summing to 3.9 min.", "r²SCAN+U single point, 9 runs (24 atoms, spin-polarised, light settings): from 8 s (24 k-points) to 11 s (40 k-points) on 16 vCPUs (AMD EPYC), summing to 87 s.", "r²SCAN+U relaxation, 4 runs (spin-polarised): from 22 s (12 atoms, 288 k-points, 2 steps) to 46 s (24 atoms, 144 k-points, 2 steps) on 16 vCPUs (AMD EPYC), summing to 2.3 min.", "r²SCAN+U single point with band energies, 4 runs (24 atoms, spin-polarised): from 13 s (24 k-points, bands at 15 k-points) to 48 s (144 k-points, bands at 148 k-points) on 16 vCPUs (AMD EPYC), summing to 2.3 min.", "r²SCAN+U+SOC single point with band energies (24 atoms, 24 k-points, bands at 15 k-points): 39 s on 16 vCPUs (AMD EPYC).", "Together these used 2.2 vCPU-hours."]}}